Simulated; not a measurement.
{"formula": "Ba2CoMoO6", "space_group": "Fm-3m", "property": "altermagnetism and spin splitting", "method": {"name": "r²SCAN+U (U = 2.3 eV on Co and 2.7 eV on Mo)", "program": "dft", "known_error": "Its classing of a given order agreed with a second analysis for all 137 antiferromagnets in our tests, so it is as sure as the calculated order and structure."}, "notes": ["In the calculated order, spins are opposed in half of the Co–Co pairs at 5.73 Å and in all at 8.10 Å. The real crystal's pattern can be another.", "The remaining notes are on the crystal's structure and ground state.", "In our tests on oxides, the gap in r²SCAN with a U missed measured ones by 0.5 eV on average, and was about as often too wide as too narrow.", "r²SCAN+U can choose the wrong magnetic order, or give one to a crystal that really has none."], "values": {"is_altermagnet": false, "largest_spin_moment_within_a_sphere_μB": 2.64}, "measured": ["Measured: ordered moment 2 μB (for Co, 4 K, neutron diffraction)."], "structure": {"cell": {"a": 8.104}, "sites": [["Ba", "8c", 0.25, 0.25, 0.25], ["Co", "4a", 0, 0, 0], ["Mo", "4b", 0.5, 0.5, 0.5], ["O", "24e", 0.2623, 0, 0]], "relaxed_in": "r²SCAN+U (U = 2.3 eV on Co and 2.7 eV on Mo)", "starting_structure": "a measured one from the Crystallography Open Database"}, "ground_state": {"method": "r²SCAN+U", "program": "dft", "energy_above_hull_meV_per_atom": 0, "magnetic_order": "antiferromagnetic"}, "notes_on_the_results": {"notes": ["It isn't an altermagnet, since a translation takes one spin's atoms to the other's, which makes the two spins' bands the same at every k-point. None of the orders that were searched is one."]}}